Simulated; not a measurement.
{"formula": "CuAsS", "space_group": "Pnma", "property": "vacancy", "of": {"defect": "Cu vacancy", "charge": 0}, "method": {"name": "r²SCAN supercell, relaxed in a fixed cell", "program": "dft", "known_error": "In 25 pure metals the vacancy's energy was 0.3 eV from the measured one on average and up to 1.1 eV off; no alloy or metallic compound was checked, and of magnetic compounds only two oxides, whose O vacancies were 0.3 and 0.9 eV too high."}, "notes": ["It is in a supercell of 48 atoms that repeats every 9.3 Å.", "In the compound the chemical potential of Cu is at most its element's, and wherever it is lower, the vacancy costs less by as much.", "The remaining notes are on the crystal's structure and ground state.", "r²SCAN puts Cu's and Ag's filled d levels too high, so such a compound's gap is typically 0.6 to 1.1 eV too narrow, and can close."], "caution": "Some of these results are doubtful; see the notes after them.", "values": {"formation_energy_with_its_atom_put_in_its_element_eV": 0.4, "the_same_with_no_atom_moved_eV": 0.49, "element_as": "fcc Cu (space group Fm-3m)", "change_of_net_moment_muB": 0.0}, "structure": {"cell": {"a": 11.34, "b": 3.77, "c": 5.41}, "sites": [["Cu", "4c", 0.1741, 0.25, 0.0672], ["As", "4c", 0.0134, 0.25, 0.3487], ["S", "4c", 0.3318, 0.25, 0.3273]], "relaxed_in": "r²SCAN", "starting_structure": "a measured one from the Crystallography Open Database"}, "ground_state": {"method": "r²SCAN", "program": "dft", "energy_above_hull_meV_per_atom": 0, "magnetic_order": "none"}, "notes_on_the_results": {"notes": ["Relaxing moves the nearest atoms: 3 S by 0.02 Å inwards on average; 1 As by 0.11 Å inwards.", "The defect shifts the Fermi level of so small a cell, so the energy can lie 0.5 eV above a lone defect's.", "A learned potential (PET-OMat) gave DFT its first guess, and found no other low minimum by pushing the atoms around this vacancy."]}, "run_times": {"this_property": ["The learned potential PET-OMat, relaxations of a supercell with a vacancy (47 atoms, 1 defect position): 33 s on 16 vCPUs (AMD EPYC).", "r²SCAN relaxation in a fixed cell, 2 runs (16 k-points, 5 steps): 40 s (47 atoms) and 41 s (48 atoms) on 16 vCPUs (AMD EPYC).", "r²SCAN single point, 5 runs: from 18 s (12 atoms, 720 k-points) to 2.4 min (47 atoms, 180 k-points) on 16 vCPUs (AMD EPYC), summing to 4.6 min.", "r²SCAN single point (12 atoms, 64 k-points): 10 s on 4 vCPUs (AMD EPYC).", "Together these used 1.7 vCPU-hours.", "Its runs, timed or not, include those on the perfect crystal, but not any shared ones behind its element's energy."]}}